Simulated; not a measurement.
{"property": "adsorption energy", "adsorbate": "OH", "adsorbate_name": "hydroxyl radical", "adsorbate_formula": "HO", "surface": "a free monolayer of MoS₂", "series": ["Adsorption of OHx on a free monolayer of MoS₂, changing the number of H", "Adsorption of the radicals CH3, NH2, OH and F on a free monolayer of MoS₂, changing the element", "Adsorption of OH on layered materials, changing the material"], "definition": "The energy of the slab with one adsorbate, less those of the relaxed clean slab and the free adsorbate, so that a negative one means binding. It has no zero-point, thermal or spin–orbit term.", "method": "Plane-wave PAW DFT, with a dipole correction and Gaussian smearing of 0.01 eV, extrapolated to none. r²SCAN+rVV10 relaxed the slabs at a cutoff of 570 eV with a shifted 2×2 mesh. rev-vdW-DF2, RPBE-D3, HSE06-D3 and ωB97M-V are self-consistent single points on those structures, at 510 eV (570 for ωB97M-V). D3 is the dftd3 library's, with zero damping for RPBE and Becke–Johnson damping for HSE06. The free adsorbate is in a box, at Γ. The DFT code's cutoffs are the middle of a smooth edge, and its single points have its search for lower electronic states. Its runs with the adsorbate are spin-polarised, with the total moment held.", "slab": "The sheet has the bulk crystal's lattice, and one atom is held so that it can't drift. Its cell has 32 S and 16 Mo, and one adsorbate on one side, which is 0.72 per nm².", "search": "The learned potential PET-MAD with D3 proposed poses from 80 starts and 24 further moves. DFT took a few steps in 4 trials, and went on to relax 4. The search was for the whole molecule, and didn't look for its reactions, whose products may lie much lower. Starts were put in contact, so a barrier may lie between the gas and a structure here.", "known_errors": "Against 9 measured energies of hydrocarbons, N₂ and CO on graphite or graphene, r²SCAN+rVV10 passed our check. It missed them by 0.01 eV on average (3% of their mean), and changes between like cases by 0.02 eV (7%). The other methods' errors in the energies were 6% in rev-vdW-DF2 and 6% in RPBE-D3. None of those adsorbates was a radical or a reactive fragment, so this case counts as unchecked. In 76 adsorptions of molecules on silicon and, less often, its oxide and nitride, mostly weak ones, the mean differences from our values corrected to CCSD(T) were 8% (0.05 eV) for r²SCAN+rVV10, 10% for rev-vdW-DF2, 12% for ωB97M-V, 15% for RPBE-D3 and 17% for HSE06-D3. In 70 random cases, two searches that were at least as thorough as this one differed by over 0.05 eV in five (by up to 1.2 eV, or about 50%), and in a sixth only one of them found a minimum with the molecule whole. So a lower structure is missed in a few per cent or more. In 25 cases, 1.3 to 2 times the area moved the energy by 0.02 eV on average (1%), and 0.19 at most. In 27 cases on nine crystalline faces, a slab half as thick again moved it by 0.01 eV on average (1%) and 0.08 at most, but on rutile TiO₂(110) the thickness moved it by up to 0.3 eV (12%).", "adsorption_energy_eV": {"r²SCAN+rVV10": -0.51, "rev-vdW-DF2": -0.76, "RPBE-D3": -0.53, "HSE06-D3": -0.38, "ωB97M-V": -0.21}, "agreement": "The 5 functionals agree on the sign. They span 0.55 eV, or 108% of r²SCAN+rVV10's value.", "in_r²SCAN+rVV10": {"geometry": {"about": "A bond here is a distance within 0.4 Å of the sum of two covalent radii, or 0.3 Å with H.", "binding": "Its O is bonded to 1 S of the surface.", "bonds_to_the_surface": {"adsorbate O to surface S (which had bonds to 3 Mo)": {"ang": [1.83], "bond_index_ICOBI": [0.59]}}, "height_of_its_lowest_O_over_the_outermost_S_ang": 1.69, "its_most_changed_bonds_free_and_adsorbed_ang": {"O–H": [[0.973, 0.97]]}, "largest_move_in_the_slab_but_for_H_ang": {"S": 0.04}, "shortest_distance_to_its_periodic_images_ang": 11.96}, "parts_of_the_energy_eV": {"straining_the_slab": 0.02, "straining_the_adsorbate": 0.0, "joining_the_two_in_those_shapes": -0.53}, "rVV10's_term_within_the_whole_eV": -0.1, "bader_charges_e": {"net_on_the_adsorbate's_atoms": -0.36, "at_its_closest_bonds_before_and_after": {"adsorbate O": [-0.56, -0.93], "surface S (which had bonds to 3 Mo)": [-0.66, -0.24]}}, "dipole_of_the_free_adsorbate_debye": 1.64, "shift_of_the_vacuum_level_on_adsorption_eV": -0.12, "moments_muB": {"free_adsorbate": 1.0, "clean_slab": 0.0, "slab_with_the_adsorbate": 1.0, "of_which_on_the_adsorbate_by_hirshfeld": 0.31, "largest_on_an_atom_of_the_slab": {"Mo": 0.25}}, "vibrations": {"about": "Harmonic and unscaled. The slab is fixed but for atoms bonded to the adsorbate (unless 6.5 or more times as heavy as their partner), so some modes are partly the slab's. The zero-point change is with all of it fixed. The adsorbed list has only modes with over 12% of their kinetic energy on the adsorbate. Modes against the surface are rough, and those under 100 cm⁻¹ aren't listed.", "free_per_cm": [3716], "adsorbed_per_cm": [3717, 983, 221, 167, 120], "change_of_zero_point_energy_on_adsorption_eV": 0.1}, "structure": {"about": "In Å, from the slab's nearest atom, with z along the outward normal.", "cell_ang": [[12.693, 0.0, 0.0], [-6.346, 10.992, 0.0], [0.0, 0.0, 20.0]], "adsorbate": ["O 0.19 0.71 1.68", "H -0.46 0.22 2.20"], "nearest_atoms_of_the_slab": ["S 0.00 0.00 0.00", "S 1.59 2.73 -0.01", "S -1.60 2.73 -0.01", "S 3.17 -0.04 0.00", "S -3.18 -0.04 0.00", "Mo 1.58 0.89 -1.54", "Mo -1.58 0.89 -1.55", "S -1.59 -2.79 -0.01", "S 1.58 -2.79 -0.02", "Mo 0.00 -1.87 -1.58"]}}, "orbital_levels_from_the_vacuum_eV": {"about": "A thin slab's edges differ from a thick crystal's, and may be those of either face. An empty level within 1.2 eV of the vacuum is left out.", "r²SCAN+rVV10": {"clean_slab_over_the_whole_zone": {"highest_filled": -6.16, "lowest_empty": -4.4}, "free_adsorbate": {"highest_filled": -7.69, "lowest_empty": -5.34}, "clean_slab_on_the_mesh": {"highest_filled": -6.19, "lowest_empty": -4.34}, "with_the_adsorbate_on_the_mesh": {"highest_filled": -5.33, "lowest_empty": -4.55, "shares_of_those_on_the_adsorbate": [0.21, 0.2]}}, "HSE06": {"clean_slab_over_the_whole_zone": {"highest_filled": -6.38, "lowest_empty": -4.23}, "free_adsorbate": {"highest_filled": -8.82, "lowest_empty": -4.72}, "clean_slab_on_the_mesh": {"highest_filled": -6.44, "lowest_empty": -4.16}, "with_the_adsorbate_on_the_mesh": {"highest_filled": -5.62, "lowest_empty": -4.27, "shares_of_those_on_the_adsorbate": [0.2, 0.17]}}}, "runs_below": "They are those on the slab with its adsorbate, and any that ran out of memory. The references' had like inputs, and are left out with their warnings. The first steps were stopped after six on purpose, which the DFT code can call a failure.", "run_times": ["search for poses with the learned potential PET-MAD-S 1.6.0 and D3 (50 atoms): 160 s on 16 vCPUs (AMD EPYC).", "r²SCAN+rVV10 first steps from several poses in the DFT code (50 atoms): 607 s on 8 vCPUs (AMD EPYC).", "r²SCAN+rVV10 relaxation, 4 runs (50 atoms): 263 to 935 s each on 8 vCPUs (AMD EPYC).", "r²SCAN+rVV10 forces at displaced structures, for vibrations, in the DFT code (50 atoms): 2,053 s on 8 vCPUs (AMD EPYC).", "r²SCAN+rVV10 single point (50 atoms): 884 s on 8 vCPUs (AMD EPYC).", "rev-vdW-DF2 and RPBE single points (50 atoms): 547 s on 8 vCPUs (AMD EPYC).", "HSE06 single point (50 atoms): 34 s on one H200.", "ωB97M-V single point (50 atoms): 96 s on one H200."]}